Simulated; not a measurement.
{"formula": "KNa2LiFe2Ti2Si8O24", "space_group": "Cc", "property": "electric field gradients and quadrupole couplings", "method": {"name": "r²SCAN+U (U = 2.5 eV on Fe and 1.4 eV on Ti)", "program": "dft", "known_error": "In our tests on 74 crystals, none a known magnet or with a U, 83 quadrupole couplings lay typically 10% from the measured ones, but small ones can be far off, and in four salts with nearly degenerate d orbitals Fe's Mössbauer splittings were mostly 1.6 to 3 times too large."}, "notes": ["The gradients are for atoms at rest. Vzz is the tensor's principal value of largest size. A coupling is the size of eQVzz/h, for the isotope's tabulated quadrupole moment Q (Stone, IAEA, INDC(NDS)-0833, 2021). A site's number counts its element's sites in the structure's order.", "The gradients are those of the magnetic state, whose order, uneven filling of the orbitals or slight distortion can give a site a gradient or an asymmetry that the structure's symmetry forbids. Where it makes a site's atoms differ, the largest is given. An NQR line leaves out the hyperfine field of that order, which would split it.", "The remaining notes are on the crystal's structure and ground state.", "In our tests on oxides, the gap in r²SCAN with a U missed measured ones by 0.5 eV on average, and was about as often too wide as too narrow.", "r²SCAN+U can choose the wrong magnetic order, or give one to a crystal that really has none."], "caution": "Some of these results are doubtful; see the notes after them.", "structure": {"cell": {"a": 16.48, "b": 12.517, "c": 9.996, "beta": 115.67}, "sites": [["K", "4a", 0.0001, 0.0801, -0.0001], ["Na", "4a", 0.2348, 0.2001, 0.4423], ["Na", "4a", 0.2599, 0.2983, 0.0469], ["Li", "4a", 0.496, 0.0651, 0.9909], ["Fe", "4a", 0.0885, 0.4407, 0.8651], ["Fe", "4a", 0.338, 0.1823, 0.8486], ["Ti", "4a", 0.1568, 0.3254, 0.6479], ["Ti", "4a", 0.4114, 0.052, 0.6358], ["Si", "4a", 0.0221, 0.2297, 0.3353], ["Si", "4a", 0.1052, 0.3502, 0.1708], ["Si", "4a", 0.143, 0.0955, 0.808], ["Si", "4a", 0.2294, 0.0264, 0.1402], ["Si", "4a", 0.2706, 0.4757, 0.3599], ["Si", "4a", 0.3534, 0.407, 0.6893], ["Si", "4a", 0.3936, 0.148, 0.3333], ["Si", "4a", 0.475, 0.2732, 0.1656], ["O", "4a", 0.0351, 0.1166, 0.7238], ["O", "4a", 0.0425, 0.4493, 0.178], ["O", "4a", 0.0438, 0.3243, 0.6773], ["O", "4a", 0.073, 0.2405, 0.2249], ["O", "4a", 0.104, 0.2135, 0.4993], ["O", "4a", 0.1106, 0.3301, 0.0182], ["O", "4a", 0.1284, 0.432, 0.5267], ["O", "4a", 0.1592, 0.0515, 0.9711], ["O", "4a", 0.1667, 0.0053, 0.2265], ["O", "4a", 0.2027, 0.1976, 0.816], ["O", "4a", 0.2097, 0.3682, 0.3001], ["O", "4a", 0.2097, 0.4204, 0.841], ["O", "4a", 0.2855, 0.3095, 0.6715], ["O", "4a", 0.2867, 0.1354, 0.2105], ["O", "4a", 0.2941, 0.0738, 0.6531], ["O", "4a", 0.3328, 0.4901, 0.2707], ["O", "4a", 0.3422, 0.4503, 0.5289], ["O", "4a", 0.3762, 0.051, 0.0084], ["O", "4a", 0.3911, 0.1666, 0.4915], ["O", "4a", 0.3929, 0.2902, 0.0074], ["O", "4a", 0.4308, 0.255, 0.2851], ["O", "4a", 0.4487, 0.0442, 0.3213], ["O", "4a", 0.4575, 0.1694, 0.816], ["O", "4a", 0.46, 0.3788, 0.7794]], "relaxed_in": "r²SCAN+U (U = 2.5 eV on Fe and 1.4 eV on Ti)", "starting_structure": "a measured one from the Crystallography Open Database"}, "values": {"sites": {"K": {"Vzz_1e21_V_per_m2": -1.08, "asymmetry": 0.95, "isotope": "39K", "quadrupole_coupling_size_MHz": 1.57, "highest_NQR_line_MHz": 0.898}, "Na1": {"Vzz_1e21_V_per_m2": 0.83, "asymmetry": 0.46, "Vzz_axis": "at 89° to its shortest bond (to O)", "isotope": "23Na", "quadrupole_coupling_size_MHz": 2.09, "highest_NQR_line_MHz": 1.08}, "Na2": {"Vzz_1e21_V_per_m2": -1.14, "asymmetry": 0.96, "Vzz_axis": "towards a neighbouring O", "isotope": "23Na", "quadrupole_coupling_size_MHz": 2.87, "highest_NQR_line_MHz": 1.64}, "Li": {"Vzz_1e21_V_per_m2": 0.073, "asymmetry": 0.06, "isotope": "7Li", "quadrupole_coupling_size_MHz": 0.07, "highest_NQR_line_MHz": 0.035}, "Fe1": {"Vzz_1e21_V_per_m2": 16.2, "asymmetry": 0.12}, "Fe2": {"Vzz_1e21_V_per_m2": 17.4, "asymmetry": 0.25}, "Ti1": {"Vzz_1e21_V_per_m2": -5.48, "asymmetry": 0.41, "isotope": "49Ti", "quadrupole_coupling_size_MHz": 32.7, "highest_NQR_line_MHz": 6.89}, "Ti2": {"Vzz_1e21_V_per_m2": -5.56, "asymmetry": 0.46, "isotope": "49Ti", "quadrupole_coupling_size_MHz": 33.2, "highest_NQR_line_MHz": 6.97}, "Si1": {"Vzz_1e21_V_per_m2": -2.79, "asymmetry": 0.51}, "Si2": {"Vzz_1e21_V_per_m2": -3.76, "asymmetry": 0.32}, "Si3": {"Vzz_1e21_V_per_m2": -2.31, "asymmetry": 0.52}, "Si4": {"Vzz_1e21_V_per_m2": -1.29, "asymmetry": 0.17}, "Si5": {"Vzz_1e21_V_per_m2": -1.95, "asymmetry": 0.4}, "Si6": {"Vzz_1e21_V_per_m2": -1.53, "asymmetry": 0.36}, "Si7": {"Vzz_1e21_V_per_m2": -2.57, "asymmetry": 0.86}, "Si8": {"Vzz_1e21_V_per_m2": -3.63, "asymmetry": 0.33}, "O1": {"Vzz_1e21_V_per_m2": 8.04, "asymmetry": 0.32, "isotope": "17O", "quadrupole_coupling_size_MHz": 4.98, "highest_NQR_line_MHz": 1.46}, "O2": {"Vzz_1e21_V_per_m2": 5.82, "asymmetry": 0.71, "isotope": "17O", "quadrupole_coupling_size_MHz": 3.6, "highest_NQR_line_MHz": 1.0}, "O3": {"Vzz_1e21_V_per_m2": 5.78, "asymmetry": 0.51, "isotope": "17O", "quadrupole_coupling_size_MHz": 3.58, "highest_NQR_line_MHz": 1.03}, "O4": {"Vzz_1e21_V_per_m2": 7.49, "asymmetry": 0.48, "isotope": "17O", "quadrupole_coupling_size_MHz": 4.64, "highest_NQR_line_MHz": 1.33}, "O5": {"Vzz_1e21_V_per_m2": 5.35, "asymmetry": 0.41, "isotope": "17O", "quadrupole_coupling_size_MHz": 3.31, "highest_NQR_line_MHz": 0.963}, "O6": {"Vzz_1e21_V_per_m2": 4.75, "asymmetry": 0.57, "isotope": "17O", "quadrupole_coupling_size_MHz": 2.94, "highest_NQR_line_MHz": 0.835}, "O7": {"Vzz_1e21_V_per_m2": -0.74, "asymmetry": 0.37, "isotope": "17O", "quadrupole_coupling_size_MHz": 0.459, "highest_NQR_line_MHz": 0.134}, "O8": {"Vzz_1e21_V_per_m2": 8.67, "asymmetry": 0.15, "isotope": "17O", "quadrupole_coupling_size_MHz": 5.36, "highest_NQR_line_MHz": 1.6}, "O9": {"Vzz_1e21_V_per_m2": 8.22, "asymmetry": 0.27, "isotope": "17O", "quadrupole_coupling_size_MHz": 5.09, "highest_NQR_line_MHz": 1.5}, "O10": {"Vzz_1e21_V_per_m2": 4.44, "asymmetry": 0.6, "isotope": "17O", "quadrupole_coupling_size_MHz": 2.75, "highest_NQR_line_MHz": 0.776}, "O11": {"Vzz_1e21_V_per_m2": 7.51, "asymmetry": 0.56, "isotope": "17O", "quadrupole_coupling_size_MHz": 4.65, "highest_NQR_line_MHz": 1.32}, "O12": {"Vzz_1e21_V_per_m2": 4.64, "asymmetry": 0.83, "isotope": "17O", "quadrupole_coupling_size_MHz": 2.87, "highest_NQR_line_MHz": 0.781}, "O13": {"Vzz_1e21_V_per_m2": 5.18, "asymmetry": 0.37, "isotope": "17O", "quadrupole_coupling_size_MHz": 3.21, "highest_NQR_line_MHz": 0.937}, "O14": {"Vzz_1e21_V_per_m2": 7.45, "asymmetry": 0.54, "isotope": "17O", "quadrupole_coupling_size_MHz": 4.61, "highest_NQR_line_MHz": 1.32}, "O15": {"Vzz_1e21_V_per_m2": 4.7, "asymmetry": 0.56, "isotope": "17O", "quadrupole_coupling_size_MHz": 2.91, "highest_NQR_line_MHz": 0.827}, "O16": {"Vzz_1e21_V_per_m2": 7.91, "asymmetry": 0.33, "isotope": "17O", "quadrupole_coupling_size_MHz": 4.9, "highest_NQR_line_MHz": 1.44}, "O17": {"Vzz_1e21_V_per_m2": 8.57, "asymmetry": 0.21, "isotope": "17O", "quadrupole_coupling_size_MHz": 5.31, "highest_NQR_line_MHz": 1.58}, "O18": {"Vzz_1e21_V_per_m2": -0.96, "asymmetry": 0.45, "isotope": "17O", "quadrupole_coupling_size_MHz": 0.594, "highest_NQR_line_MHz": 0.172}, "O19": {"Vzz_1e21_V_per_m2": 5.05, "asymmetry": 0.53, "isotope": "17O", "quadrupole_coupling_size_MHz": 3.13, "highest_NQR_line_MHz": 0.894}, "O20": {"Vzz_1e21_V_per_m2": 4.99, "asymmetry": 0.41, "isotope": "17O", "quadrupole_coupling_size_MHz": 3.09, "highest_NQR_line_MHz": 0.899}, "O21": {"Vzz_1e21_V_per_m2": 8.0, "asymmetry": 0.46, "isotope": "17O", "quadrupole_coupling_size_MHz": 4.95, "highest_NQR_line_MHz": 1.43}, "O22": {"Vzz_1e21_V_per_m2": 5.66, "asymmetry": 0.75, "isotope": "17O", "quadrupole_coupling_size_MHz": 3.5, "highest_NQR_line_MHz": 0.967}, "O23": {"Vzz_1e21_V_per_m2": 5.32, "asymmetry": 0.6, "isotope": "17O", "quadrupole_coupling_size_MHz": 3.29, "highest_NQR_line_MHz": 0.93}, "O24": {"Vzz_1e21_V_per_m2": 8.63, "asymmetry": 0.29, "isotope": "17O", "quadrupole_coupling_size_MHz": 5.34, "highest_NQR_line_MHz": 1.58}}}, "ground_state": {"method": "r²SCAN+U", "program": "dft", "energy_above_hull_meV_per_atom": 0, "magnetic_order": "ferromagnetic", "kind_of_order_is_decided_in_this_method": false}, "notes_on_the_results": {"notes": ["Where the asymmetry is near 1, Vzz's sign and axis say little.", "The remaining notes are on the crystal's structure and ground state.", "The magnetic order is undecided, since the lowest states are too close to rank with confidence.", "The electrons with a U may settle in several states, and this is the lowest that a search found in this cell."]}, "run_times": {"this_property": ["r²SCAN+U single point with electric field gradients (80 atoms, 48 k-points, spin-polarised): 7.3 min on 16 vCPUs (AMD EPYC)."]}}